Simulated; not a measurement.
{"formula": "Sc2SnC", "space_group": "P6_3/mmc", "property": "Bader charges", "method": {"name": "r²SCAN, with Bader's analysis of the density", "program": "our DFT code", "known_error": "In our tests on over 100 crystals, our DFT code's and VASP's mean charges of an element differed by 0.01 e in the median, and by about 0.3 e at most, in perchlorates, where our DFT code's match a calculation with all the electrons."}, "notes": ["A Bader charge is not an oxidation state: in a salt it's usually smaller, and in an alloy it also counts how the atoms share the space.", "Our own script averages the atoms' charges, and gives any maximum of the density on a bond between two like atoms of a non-metal or metalloid to those atoms.", "Electrons between the atoms, as in an electride, count as an atom's unless the density has a maximum there.", "The values leave out spin–orbit coupling."], "values": {"mean_charges_e": {"Sc": 1.65, "Sn": -1.06, "C": -2.24}, "mean_basin_volumes_Å3": {"Sc": 10.9, "Sn": 33.0, "C": 18.2}}, "structure": {"cell": {"a": 3.378, "c": 14.766}, "sites": [["Sc", "4f", "1/3", "2/3", 0.5819], ["Sn", "2c", "1/3", "2/3", 0.25], ["C", "2a", 0, 0, 0]], "relaxed_in": "r²SCAN", "starting_structure": "a calculated one, made by putting other elements into a structure from the Materials Project or the Crystallography Open Database and relaxing it with the learned potential PET-OMat"}, "ground_state": {"method": "r²SCAN", "program": "our DFT code", "energy_above_hull_meV_per_atom": 0, "magnetic_order": "none"}, "run_times": {"this_property": ["Our DFT code, r²SCAN single point with Bader charges (8 atoms, 900 k-points): 14 s on 4 vCPUs (AMD EPYC)."]}}